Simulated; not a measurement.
{"material": "amorphous SiO₂/largely crystalline HfO₂ with an oxide layer of B", "family": "dipole layers between amorphous silica and largely crystalline hafnia", "design": {"dopant": "B", "codopant": null, "share": 50}, "added_cations_1e14_per_cm2": {"B": 7.26}, "method": "Learned potentials made this structure. NEP89 quenched the two films, and PET-MAD relaxed them, and then, with every mass set to 25 u, melted the middle of the stack at 5000 K, held it at 3200 K for 4.5 ps, cooled it to 1400 K in 9 ps and then to 100 K, and relaxed it. r²SCAN at 500 eV (PAW, Γ point, dipole correction) then relaxed it for up to 12 steps, towards 0.12 eV/Å. Atoms tagged 0 stayed where the potentials put them, and those tagged 2 moved as one body. A threshold shift is the vacuum step of a blank, which is the same stack with a layer of HfO₂, less this stack's.", "check_against_measurements": "This method missed its check: for six elements, differences between mean shifts were 0.32 V off, where 0.25 was allowed and predicting no change gives 0.44. That supports a large change's direction, and not its size. The other quantities are unchecked. No measured shift was compared for B.", "limits": "There is no silicon channel, gate metal or fixed charge, and the layer was put at the interface by hand. The potentials have no explicit long-range electrostatics. PET-MAD's energies favour large dipoles more than r²SCAN's do, so it probably exaggerates differences between layers. The slab's free faces can set its gap.", "note": "This is one small glass. Its step scatters by about 0.8 V from glass to glass, so only the mean of many is a prediction. A state's shares are as the DFT code divides it among the atoms, and another division would give other shares.", "caution": "Some of these results are doubtful; see the notes after them.", "zero_of_the_shifts": "The blank only adds HfO₂ to HfO₂, which should shift nothing, yet its vacuum step lies 0.26 ± 0.05 V from that of the stack with no layer, for an unknown cause. So the zero of these shifts is unsure by about that much, and those from the blank were mostly more negative than the measured ones. This layer's mean shift is negative from the blank and positive from the stack with no layer, so the calculation doesn't show which way it moves a threshold.", "threshold_shift_of_all_cells_V": {"mean": -0.07, "standard_error": 0.08, "cells": 127, "mean_from_the_stack_with_no_layer": 0.189}, "r2SCAN": {"vacuum_step_hafnia_less_silica_eV": -1.965, "slab_gap_eV": 4.268, "highest_filled_state_shares": {"O": 0.95, "Si": 0.0, "Hf": 0.05, "B": 0.0}, "lowest_empty_state_shares": {"O": 0.39, "Si": 0.0, "Hf": 0.6, "B": 0.01}, "threshold_shift_V": 0.32, "largest_force_left_eV_per_angstrom": 0.272, "dopants": {"B": {"effective_coordination_number": 2.97, "oxygen_bond_angstrom": 1.372, "share_of_its_oxygens_on_Si": 0.11, "share_of_its_oxygens_on_Hf": 0.63}}, "Si_O_Si_bridges": 47, "oxygens_on_one_Si": 2, "O_O_bonds": 0}, "structure_from_the_learned_potentials": {"cell_angstrom": [10.5, 10.5, 29.0], "elements": "O Si Si O O Si Si O O Si O O Si O O O O O Si O O O O O O O O O Si O O Si O O O Si Si O O O Si O O O Si O O Si O O Si Si Si O Si O O O O Si O O Si Si Si O Si Si O O O O O O Hf O Hf Hf O O O O Hf Hf O Hf O O O O O O Hf Hf O O Hf Hf O O Hf O O Hf Hf O O O O Hf Hf O O Hf O O Hf O O O O O Hf O O Hf O Hf O Hf O O O O Hf O O O Hf O O O O Hf O O O B B B B O B O O O B O B B O O O O", "tags": "01110100000101101000111101010101000000001111011110100011100101011101100111221122212122111222121122112212222111121121112212121211122222121122112111111111111111111111", "positions_angstrom": [[0.079, 10.281, 7.824], [8.025, 3.034, 11.597], [7.105, 5.715, 10.926], [0.645, 3.45, 9.903], [1.404, 2.57, 7.62], [6.716, 3.408, 9.203], [5.028, 10.358, 7.188], [2.867, 2.865, 5.51], [10.083, 4.404, 7.844], [9.795, 4.608, 6.232], [2.537, 8.238, 8.592], [8.008, 2.821, 9.981], [1.362, 2.436, 5.999], [9.21, 8.836, 12.032], [4.831, 0.451, 11.203], [9.0, 10.304, 5.665], [8.036, 6.988, 10.625], [5.268, 10.115, 8.767], [1.043, 3.939, 8.42], [8.203, 4.44, 5.881], [8.769, 9.171, 9.417], [5.746, 6.244, 11.626], [1.556, 1.874, 11.618], [0.794, 8.696, 10.495], [4.459, 1.349, 6.885], [1.023, 9.42, 13.127], [0.972, 0.906, 5.608], [4.555, 8.272, 10.438], [0.024, 10.211, 6.186], [1.867, 4.47, 12.041], [4.045, 9.175, 6.655], [5.257, 2.014, 11.362], [6.815, 3.069, 7.664], [0.403, 8.743, 5.665], [2.076, 5.134, 8.025], [9.358, 0.05, 8.876], [3.682, 5.298, 8.247], [0.218, 3.483, 5.472], [10.279, 6.094, 5.782], [7.656, 1.917, 5.545], [4.381, 6.731, 10.914], [0.559, 6.889, 12.456], [7.818, 4.623, 11.89], [4.04, 2.801, 12.085], [0.621, 7.326, 6.405], [4.033, 5.589, 9.791], [6.701, 2.221, 12.148], [5.348, 9.675, 10.329], [6.799, 9.371, 10.991], [2.228, 7.192, 6.195], [0.293, 8.457, 12.048], [4.264, 2.882, 6.356], [7.805, 0.562, 6.41], [8.265, 0.832, 7.955], [0.168, 2.2, 10.839], [5.434, 2.682, 9.887], [6.734, 5.006, 9.501], [6.435, 10.212, 6.406], [4.238, 3.925, 7.613], [1.689, 6.02, 11.669], [4.31, 6.599, 7.493], [1.276, 6.252, 10.102], [3.308, 7.849, 7.203], [2.463, 2.997, 12.379], [1.168, 7.668, 9.282], [10.035, 0.949, 10.04], [7.058, 3.302, 6.093], [8.187, 8.583, 10.802], [3.13, 6.712, 11.903], [5.545, 3.432, 5.476], [0.199, 7.421, 7.99], [9.536, 2.594, 11.982], [1.38, 4.493, 17.547], [2.259, 1.79, 17.96], [4.196, 3.721, 22.003], [0.314, 3.724, 23.477], [6.122, 8.865, 19.379], [3.469, 7.51, 18.108], [5.611, 5.476, 21.52], [3.082, 5.471, 21.715], [2.756, 0.22, 23.525], [9.619, 5.398, 17.759], [6.859, 1.97, 23.103], [0.504, 5.369, 19.322], [8.333, 5.471, 21.715], [6.86, 8.969, 23.103], [9.728, 0.211, 19.893], [1.724, 7.17, 19.206], [8.354, 3.295, 15.901], [8.005, 7.219, 23.527], [5.565, 3.724, 23.475], [5.608, 1.974, 21.517], [3.133, 3.699, 18.168], [1.611, 8.968, 23.104], [5.126, 8.563, 17.769], [1.798, 0.256, 20.015], [1.61, 5.47, 23.105], [4.197, 7.221, 22.004], [2.639, 7.293, 16.36], [4.081, 5.52, 18.118], [1.61, 1.97, 23.103], [0.314, 0.224, 23.476], [7.624, 1.175, 16.694], [9.447, 3.721, 22.003], [9.446, 7.222, 22.003], [0.314, 7.225, 23.479], [0.36, 1.975, 21.519], [7.903, 8.894, 18.135], [9.876, 3.698, 19.893], [1.279, 0.504, 16.73], [5.722, 5.388, 19.391], [3.083, 8.97, 21.715], [7.744, 6.876, 16.028], [10.142, 3.737, 16.574], [8.006, 0.22, 23.526], [10.11, 1.873, 17.797], [8.285, 6.895, 18.004], [4.421, 3.639, 19.869], [2.755, 7.218, 23.528], [3.082, 1.972, 21.714], [9.774, 7.287, 19.67], [8.332, 8.971, 21.715], [8.621, 0.257, 18.149], [2.756, 3.72, 23.528], [4.532, 7.295, 19.936], [9.446, 0.222, 22.002], [2.572, 7.959, 14.11], [5.868, 2.135, 19.43], [6.92, 0.397, 19.348], [4.195, 0.222, 22.002], [5.564, 0.225, 23.476], [0.361, 5.475, 21.52], [8.332, 1.972, 21.713], [5.564, 7.224, 23.478], [0.65, 8.932, 19.428], [0.36, 8.974, 21.519], [2.264, 2.754, 13.956], [7.026, 6.998, 19.598], [6.861, 5.47, 23.104], [5.611, 8.974, 21.52], [1.9, 3.761, 19.802], [6.937, 3.699, 19.435], [8.006, 3.72, 23.527], [0.704, 2.118, 19.535], [0.492, 4.194, 14.826], [4.224, 0.179, 19.751], [6.684, 5.547, 17.541], [1.867, 9.126, 14.179], [7.419, 2.339, 16.034], [5.137, 2.975, 16.305], [1.164, 3.028, 14.691], [4.174, 3.917, 15.918], [2.906, 7.053, 15.068], [1.972, 9.988, 15.23], [10.465, 9.704, 17.604], [6.151, 2.639, 15.516], [6.718, 6.026, 16.221], [2.573, 9.519, 18.3], [2.946, 10.408, 19.325], [4.482, 5.169, 15.324], [5.744, 5.68, 15.326], [4.915, 2.496, 17.583], [3.491, 5.849, 14.708], [0.696, 2.042, 15.563]]}, "structure_after_r2SCAN": {"cell_angstrom": [10.5, 10.5, 29.0], "elements": "O Si Si O O Si Si O O Si O O Si O O O O O Si O O O O O O O O O Si O O Si O O O Si Si O O O Si O O O Si O O Si O O Si Si Si O Si O O O O Si O O Si Si Si O Si Si O O O O O O Hf O Hf Hf O O O O Hf Hf O Hf O O O O O O Hf Hf O O Hf Hf O O Hf O O Hf Hf O O O O Hf Hf O O Hf O O Hf O O O O O Hf O O Hf O Hf O Hf O O O O Hf O O O Hf O O O O Hf O O O B B B B O B O O O B O B B O O O O", "tags": "01110100000101101000111101010101000000001111011110100011100101011101100111221122212122111222121122112212222111121121112212121211122222121122112111111111111111111111", "positions_angstrom": [[0.079, 10.281, 7.824], [7.967, 3.043, 11.594], [7.054, 5.723, 10.912], [0.653, 3.435, 9.908], [1.404, 2.57, 7.62], [6.668, 3.408, 9.199], [5.028, 10.358, 7.188], [2.867, 2.865, 5.51], [10.083, 4.404, 7.844], [9.795, 4.608, 6.232], [2.537, 8.238, 8.592], [7.953, 2.82, 9.983], [1.362, 2.436, 5.999], [9.167, 8.818, 12.018], [4.79, 0.454, 11.2], [9.0, 10.304, 5.665], [7.987, 6.989, 10.59], [5.268, 10.115, 8.767], [1.043, 3.939, 8.42], [8.203, 4.44, 5.881], [8.77, 9.165, 9.406], [5.705, 6.25, 11.633], [1.477, 1.871, 11.698], [0.797, 8.676, 10.532], [4.459, 1.349, 6.885], [0.922, 9.316, 13.248], [0.972, 0.906, 5.608], [4.503, 8.286, 10.468], [0.024, 10.211, 6.186], [1.82, 4.464, 12.125], [4.045, 9.175, 6.655], [5.192, 2.022, 11.361], [6.815, 3.069, 7.664], [0.403, 8.743, 5.665], [2.076, 5.134, 8.025], [9.358, 0.05, 8.876], [3.682, 5.298, 8.247], [0.218, 3.483, 5.472], [10.279, 6.094, 5.782], [7.656, 1.917, 5.545], [4.333, 6.742, 10.938], [0.475, 6.842, 12.436], [7.769, 4.635, 11.879], [3.967, 2.786, 12.098], [0.621, 7.326, 6.405], [3.99, 5.61, 9.801], [6.635, 2.241, 12.147], [5.311, 9.68, 10.329], [6.772, 9.376, 10.965], [2.228, 7.192, 6.195], [0.244, 8.421, 12.07], [4.264, 2.882, 6.356], [7.805, 0.562, 6.41], [8.265, 0.832, 7.955], [0.131, 2.208, 10.854], [5.378, 2.688, 9.884], [6.677, 5.007, 9.493], [6.435, 10.212, 6.406], [4.238, 3.925, 7.613], [1.656, 6.006, 11.695], [4.31, 6.599, 7.493], [1.29, 6.243, 10.111], [3.308, 7.849, 7.203], [2.397, 2.98, 12.456], [1.169, 7.662, 9.292], [10.014, 0.947, 10.054], [7.058, 3.302, 6.093], [8.154, 8.58, 10.776], [3.093, 6.716, 11.956], [5.545, 3.432, 5.476], [0.199, 7.421, 7.99], [9.479, 2.609, 11.974], [1.364, 4.374, 17.924], [2.252, 1.63, 18.42], [4.17, 3.568, 22.344], [0.288, 3.571, 23.819], [6.104, 8.704, 19.758], [3.465, 7.384, 18.431], [5.585, 5.323, 21.861], [3.056, 5.318, 22.056], [2.73, 0.067, 23.867], [9.606, 5.287, 18.05], [6.834, 1.817, 23.445], [0.44, 5.235, 19.665], [8.307, 5.319, 22.057], [6.834, 8.817, 23.445], [9.694, 0.1, 20.252], [1.71, 7.05, 19.518], [8.467, 3.026, 16.325], [7.979, 7.067, 23.868], [5.539, 3.571, 23.816], [5.583, 1.821, 21.859], [3.1, 3.563, 18.587], [1.585, 8.816, 23.446], [5.099, 8.471, 18.135], [1.758, 0.07, 20.369], [1.584, 5.317, 23.447], [4.171, 7.068, 22.346], [2.707, 7.221, 16.649], [4.046, 5.385, 18.48], [1.584, 1.817, 23.445], [0.289, 0.071, 23.818], [7.287, 1.539, 17.786], [9.422, 3.568, 22.345], [9.421, 7.07, 22.345], [0.288, 7.073, 23.821], [0.334, 1.822, 21.861], [7.87, 8.787, 18.46], [9.842, 3.537, 20.19], [1.274, 0.318, 17.119], [5.704, 5.233, 19.738], [3.057, 8.817, 22.057], [7.621, 6.792, 16.349], [10.257, 3.613, 16.858], [7.98, 0.067, 23.867], [10.162, 1.627, 18.064], [8.245, 6.767, 18.286], [4.421, 3.458, 20.209], [2.729, 7.065, 23.869], [3.056, 1.82, 22.056], [9.749, 7.135, 20.017], [8.306, 8.819, 22.056], [8.582, 0.14, 18.616], [2.73, 3.567, 23.87], [4.514, 7.162, 20.273], [9.42, 0.069, 22.343], [2.214, 7.728, 14.391], [5.93, 1.966, 19.666], [6.927, 0.17, 19.902], [4.17, 0.069, 22.344], [5.538, 0.072, 23.817], [0.336, 5.323, 21.862], [8.307, 1.819, 22.055], [5.538, 7.071, 23.82], [0.636, 8.768, 19.767], [0.335, 8.821, 21.861], [2.253, 2.696, 14.041], [7.022, 6.839, 19.911], [6.835, 5.317, 23.446], [5.585, 8.821, 21.862], [1.854, 3.639, 20.188], [6.913, 3.586, 19.826], [7.98, 3.567, 23.869], [0.688, 1.972, 19.881], [0.504, 4.056, 15.078], [4.178, 0.053, 20.075], [6.638, 5.39, 17.854], [1.588, 8.949, 14.405], [7.345, 2.424, 16.723], [5.056, 2.955, 16.678], [1.296, 2.952, 14.952], [4.08, 3.823, 16.203], [2.746, 6.91, 15.342], [1.604, 9.78, 15.493], [10.41, 9.541, 17.993], [6.193, 2.734, 16.013], [6.588, 5.952, 16.564], [2.536, 9.454, 18.556], [2.906, 10.322, 19.624], [4.333, 5.093, 15.632], [5.545, 5.705, 15.715], [4.784, 2.421, 17.912], [3.319, 5.704, 14.97], [1.07, 2.045, 15.996]]}, "notes_on_the_results": {"known_limit": "The melt's height was fixed by an assumed volume for each oxide, mostly near its crystal's, so the added thickness largely repeats that input, and says little about which volumes suit a glass. Also, the blank's own HfO₂ opens about two Si–O–Si bridges a cell, and leaves about four more oxygens on one Si, so a gain in bridges against the blank needn't mean that a layer makes any. "}, "run_times": ["melt and quench of 2 cells with the learned potential PET-MAD, 64 runs (164 atoms): 2,351 to 4,803 s each on 4 vCPUs (AMD EPYC, Intel Xeon).", "r²SCAN relaxation, 128 runs (164 atoms): 96 to 655 s each on 16 vCPUs (AMD EPYC, Intel Xeon).", "HSE06 single point, 4 runs (164 atoms): 414 to 902 s each on 16 vCPUs (AMD EPYC, Intel Xeon)."]}